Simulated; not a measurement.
{"formula": "NbRuSi", "space_group": "Ima2", "property": "plasma frequency and Fermi velocity", "method": {"name": "r²SCAN", "program": "The DFT code and BoltzTraP2 26.3.1", "known_error": "In our tests on 28 metals, its plasma frequencies missed the measured ones by 13% in the median and were mostly too high, most of all in the magnets Fe and FeSn, at 1.7 and 2.6 times the measured."}, "notes": ["BoltzTraP2 interpolated the bands from 945 irreducible k-points. The sums over the Fermi surface are at 300 K, without spin–orbit coupling. The plasma frequency is Drude's, unscreened. All electrons are taken to have one mean free path λ, which isn't calculated. Correlations that make electrons heavier are left out.", "The remaining notes are on the crystal's structure and ground state.", "A real form can lie above another if it is made at high pressure or temperature. DFT can also misrank two forms, as r²SCAN puts rutile above anatase, and hcp Co above bcc."], "caution": "The crystal's structure or ground state is in some doubt; see the notes after the results.", "structure": {"cell": {"a": 7.241, "b": 11.189, "c": 6.501}, "sites": [["Nb", "4b", 0.25, 0.001, 0], ["Nb", "4b", 0.25, 0.2188, 0.3628], ["Nb", "4b", 0.25, 0.6964, 0.8764], ["Ru", "4a", 0, 0, 0.3342], ["Ru", "8c", 0.034, 0.624, 0.2042], ["Si", "4b", 0.25, 0.0294, 0.5853], ["Si", "8c", 0.003, 0.667, 0.5802]], "relaxed_in": "r²SCAN", "starting_structure": "a calculated one from the Materials Project"}, "values": {"plasma_frequency_eV": 2.03, "rms_fermi_velocity_1e5_m_per_s": 1.94, "resistivity_times_mean_free_path_1e-16_ohm_m2": 25.3, "lowest_plasma_frequency_eV": 1.29, "highest_plasma_frequency_eV": 2.87, "resistivity_times_mean_free_path_along_best_axis_1e-16_ohm_m2": 12.7, "resistivity_times_mean_free_path_along_worst_axis_1e-16_ohm_m2": 58.0}, "ground_state": {"method": "r²SCAN", "program": "dft", "energy_above_hull_meV_per_atom": 20, "magnetic_order": "none"}, "notes_on_the_results": {"notes": ["The plasma frequency is 2.87 eV along a, 1.57 along b and 1.29 along c, with a root mean square of 2.03. On their own k-mesh, these sums have 0.61 states per eV and atom at the Fermi level.", "The resistivity times λ is 12.7 × 10⁻¹⁶ Ω m² along a, 43.4 along b and 58.0 along c, with a harmonic mean of 25.3.", "The remaining notes are on the crystal's structure and ground state.", "The crystal lies 20 meV per atom above another structure of this formula, one built by analogy with a form of NbFeSi, in space group Pnma."]}, "run_times": {"this_property": ["r²SCAN single point with band energies, 7 runs (18 atoms, 180 k-points): from 16 s (bands at 58 k-points) to 1.7 min (bands at 945 k-points) on 16 vCPUs (AMD EPYC), summing to 5.9 min.", "BoltzTraP2, band interpolation and Boltzmann transport, 4 runs (18 atoms, 8 bands): from 3 s (58 irreducible k-points) to 6 s (945 irreducible k-points) on 4 vCPUs (AMD EPYC), summing to 16 s.", "Together these used 95 vCPU-minutes."]}}